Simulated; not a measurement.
{"property": "XPS core-level shifts at a defect", "host": "zinc-blende InP", "formula": "InP", "space_group": "F-43m", "defect": "Si on a site of In next to an interstitial H", "symbol": "Si_In–H_i(0)", "charge": 0, "series": ["Core-level shifts of Si in zinc-blende InP", "Core-level shifts of the host's atoms around a guest on a site of In next to an interstitial H in zinc-blende InP"], "method": "Every value is calculated by DFT, and not measured, in the plane-wave PAW program VASP 6.6.1. The cell has 216 sites, on a lattice from r²SCAN in our DFT code, with one mean-value k-point, a cutoff of 320 eV and the PAW files H, In, P_GW and Si_GW. The start is the lowest state of this charge in an earlier search of many sites, shapes and spins, in r²SCAN and HSE06. Its relaxation is in the meta-GGA r²SCAN, as a closed shell. That state's bonds, charges and core levels are used to choose at most three atoms, within 5.5 Å of the defect. On that structure, r²SCAN, the screened hybrid HSE06 and the GGA PBEsol give each one's binding energy as the difference of two total energies (ΔSCF), without and with a whole core hole. Its electron leaves the cell, the valence electrons relax, and the atoms and the other core electrons are held. The hole has no spin, and there is no spin–orbit coupling. Such an energy holds a constant of the PAW file, so only its shift is given, from a reference in the same supercell. Our own code aligns each cell with the perfect one by its far atoms' core levels, and takes out the potential of a charged defect's images, as Kumagai and Oba's point charges (Phys. Rev. B 89, 195205) in the crystal's calculated static permittivity. Bader charges are from critic2, with the smooth valence density summed in the whole density's basins, so they can differ from all-electron ones. The warm-ups start from neutral atoms' density, which in a charged cell draws a harmless warning from VASP's mixer (BRMIX).", "definitions": "A positive shift is to a higher binding energy. It's that between two peaks of one sample, with one Fermi level, in the limit of few defects. A defect that moves the Fermi level also moves all the peaks together, which isn't counted. A charged defect's own potential is counted, with no screening by free carriers or by a nearby defect of the other sign. The initial-state part is from the Kohn–Sham core level in the ground state, and the screening part is the rest, which is negative where the electrons screen the hole better than at the reference. The final state is the one that an SCF with a closed shell reached, and there are no satellites, widths or intensities. Few atoms lie beside a dilute defect, so a shift doesn't show that its peak could be seen. A small v is a vacancy.", "lab_check": "This method missed its lab check, whose mark was a mean miss of 25%. On 36 shifts of a host's atom with one or two known bonds changed, r²SCAN's mean miss was 0.63 eV, or 56% of the measured shifts' mean size (59% in HSE06 and 52% in PBEsol). Of the 34 that were measured at 0.3 eV or more, it gave 33 the right sign and 1 almost no shift, but it gave the smaller shift of Si–H in silicon the wrong sign. All are lines of O, C, Si, Ge or As, so no metal's line was checked, and none was measured at a lone defect in a bulk crystal. They are of the same bond at a surface, at an interface or in a film, where its strain, screening and charge differ. Our shift was too large in 13 of the 14 where our defect was charged (mostly O–H), and too small in 15 of the 22 where it was neutral. On 6 shifts between two forms of a guest, mostly in heavily doped or implanted samples, r²SCAN's mean miss was 2.55 eV (89%), with every sign right. Most of that miss is from two shifts in SiO₂ between forms of opposite charge, which it made about 2.5 times too large.", "known_error": "In our tests in r²SCAN, a cell about twice as large moved 35 shifts at 16 charged defects by a mean 0.02 eV (1.5% of their mean size) and at most 0.08, and 12 shifts at 6 neutral ones by a mean 0.04 eV (6%) and at most 0.15, at a deep defect in silicon. A cutoff of 600 eV with harder PAW files for the light elements moved 20 shifts by a mean 0.01 eV (0.7%). Like atoms' core levels in the perfect cells differ by up to 0.04 eV, and mostly by under 0.01, so a shift of under 0.1 eV means little. Searching 61 defects again, with three times the random moves, found a lower state at 7 of their 183 stable charges (4%).", "notes": ["H has no core level.", "With one k-point, atoms that should be alike beside a deep defect in silicon can differ in their places and shifts, and the most shifted of them is the one given. This host's narrow gap probably gives it the same error.", "In our tests on a few gas molecules, the frozen core of this PAW file for Si made Si 2p shifts about 10% larger than all-electron ΔSCF's in PySCF with bonds to F or Cl, and about 20% with bonds to O.", "In our tests on a few gas molecules, the frozen core of this PAW file for P made P 2p shifts about 8% larger than all-electron ΔSCF's in PySCF."], "lines": [{"line": "Si 2p", "atom": "Si2", "which": "the defect's own Si", "neighbours_in_r²SCAN": "1 H at 1.53 Å and 4 P at 2.30 to 2.82 Å", "Bader_charge_in_r²SCAN_e": 1.94, "against": "the line of Si_In(+1) in the same crystal", "shift_eV": {"r²SCAN": -0.71, "HSE06": -0.71, "PBEsol": -0.69}, "agreement_between_methods": "The three methods agree on the sign. They span 0.02 eV, or 3% of their mean size.", "parts_in_r²SCAN_eV": {"initial_state": -0.75, "screening": 0.04}, "alignment_and_images_included_in_r²SCAN_eV": -0.17, "reference_sites_in_r²SCAN": [{"neighbours": "4 P at 2.30 Å", "Bader_charge_e": 1.84}]}, {"line": "P 2p", "atom": "P3", "which": "the P whose bonds the defect changes most, or one of several such, which is on or near a site of its own, 2.3 Å from the nearest part of the defect", "neighbours_in_r²SCAN": "1 Si at 2.30 Å and 3 In at 2.59 Å", "Bader_charge_in_r²SCAN_e": -1.0, "against": "the line of P in the perfect crystal", "shift_eV": {"r²SCAN": 0.28, "HSE06": 0.28, "PBEsol": 0.24}, "agreement_between_methods": "The three methods agree on the sign. They span 0.04 eV, or 15% of their mean size.", "parts_in_r²SCAN_eV": {"initial_state": 0.25, "screening": 0.03}, "alignment_and_images_included_in_r²SCAN_eV": -0.01, "reference_sites_in_r²SCAN": [{"neighbours": "4 In at 2.56 Å", "Bader_charge_e": -0.82}]}], "structure_in_r²SCAN": {"shape": "One H lies between the sites, with 1 Si at 1.53 Å, 3 In at 2.67 Å and 6 P at 2.70 to 3.16 Å. One Si lies 0.70 Å from a 4-fold site of In, with 1 H at 1.53 Å and 4 P at 2.30 to 2.82 Å. Those two atoms are 1.53 Å apart.", "largest_force_eV_per_Å": 0.03, "triplet_above_the_closed_shell_at_this_structure_and_k_point_eV": 1.69, "nearest_and_most_shifted_atoms": {"columns": "atom, x, y and z (Å from the defect's middle), Bader charge (e), and initial-state shift (eV; In 3d, P 2p and Si 2p) from its own site in the perfect crystal, or for one of the defect's own atoms from its reference. The initial-state shifts of In are rough here, with the d shell frozen, which has moved them by up to 0.6 eV, or more than their size", "rows": ["H1 0.441 -0.441 0.441 -0.67 –", "Si2 -0.441 0.441 -0.441 +1.94 -0.75", "P3 0.552 -0.552 -2.259 -1.00 +0.25", "P4 0.552 2.259 0.552 -1.00 +0.26", "P5 -2.259 -0.552 0.552 -1.00 +0.25", "In6 -0.854 -2.091 2.092 +0.84 +0.02", "In7 2.092 -2.091 -0.854 +0.84 +0.02", "In8 2.092 0.854 2.092 +0.84 +0.02", "P9 -2.070 2.071 -2.071 -0.79 -0.08", "P10 0.630 -3.584 0.630 -0.82 -0.03", "P11 0.630 -0.630 3.584 -0.82 -0.03", "P12 3.585 -0.630 0.630 -0.82 -0.03", "In13 -0.887 -2.074 -3.788 +0.82 +0.10", "In14 -3.788 0.888 2.074 +0.82 +0.10", "In15 -3.788 -2.074 -0.888 +0.82 +0.10", "In16 2.075 3.788 -0.887 +0.82 +0.10", "In17 -0.887 3.788 2.074 +0.82 +0.10", "In18 2.075 0.888 -3.788 +0.82 +0.10"]}, "references": {"Si_In(+1)": "One Si lies on a 4-fold site of In, with 4 P at 2.30 Å."}, "primitive_cell_Å": ["2.9534 -2.9534 0.0000", "-2.9534 0.0000 -2.9533", "2.9534 2.9534 0.0000"], "supercell_matrix": [[-3, -6, -3], [-3, 0, 3], [-3, 0, -3]], "nearest_image_Å": 17.7}, "run_times": ["r²SCAN relaxation in VASP, with core levels and a triplet's single point, 2 runs (216 to 217 atoms): 985 to 1,942 s each on 16 vCPUs (AMD EPYC).", "r²SCAN relaxation of the perfect cell in VASP, with core levels (216 atoms): 286 s on 16 vCPUs (Intel Xeon).", "r²SCAN single point in VASP, and its Bader charges in critic2, 3 runs (216 to 217 atoms): 423 to 450 s each on 16 vCPUs (AMD EPYC, Intel Xeon).", "r²SCAN single points without a core hole and with each, in VASP, from a semilocal warm-up, 3 runs (216 to 217 atoms): 690 to 2,454 s each on 16 vCPUs (AMD EPYC, Intel Xeon).", "HSE06 single point without a core hole, in VASP, from a semilocal warm-up, 3 runs (216 to 217 atoms): 1,470 to 3,407 s each on 16 vCPUs (AMD EPYC, Intel Xeon).", "HSE06 single point with a core hole, in VASP, from a semilocal warm-up, 4 runs (216 to 217 atoms): 1,849 to 2,738 s each on 16 vCPUs (AMD EPYC, Intel Xeon).", "PBEsol single points without a core hole and with each, in VASP, from a semilocal warm-up, 3 runs (216 to 217 atoms): 291 to 606 s each on 16 vCPUs (AMD EPYC).", "PBEsol single point without a core hole, in VASP, from a semilocal warm-up (216 atoms): 126 s on 16 vCPUs (Intel Xeon)."]}